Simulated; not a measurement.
{"material": "amorphous Ge₂₇As₁₈Te₅₅", "family": "selector and phase-change alloys", "design": {"base": "Te", "second": "Ge", "second_percent": 27, "third": "As", "third_percent": 18, "fourth": null, "fourth_percent": 0}, "nominal_atomic_percent": {"As": 18.0, "Ge": 27.0, "Te": 55.0}, "method": "One cell of this glass, which learned potentials quenched from the melt and DFT then relaxed. One cell's values scatter about the glass's. The melts were cooled under a load, which was chosen to bring six trial glasses near their measured densities. So fast a quench leaves more disorder than a real glass has, and the composition may really crystallise or unmix. VASP then calculated the cells in r²SCAN+rVV10 at one k-point, without spin. A cell counts as relaxed if no force is over 0.15 eV/Å. A learned potential proposes how the ions follow a strain or a field, and directions in which it slides are pinned. That can leave one cell's modulus a fifth too high. The moduli are Voigt's averages, an upper bound. Neighbours are counted within 0.4 Å of the sum of their covalent radii but not across four-membered rings, and their means are over the atoms. The mean bond length averages each kind of bond's median. The formation energy is from the elements' crystals and molecules, whose runs had their own cutoff and k-meshes, with no correction. The electrons' responses are plain r²SCAN's. The spectrum is of independent electrons on a finer mesh, with the empty bands raised by HSE06's shift. Tauc's line is fitted where α is 100,000 to 400,000 per cm. The index is at 1550 nm, from that spectrum alone. The index leaves out the defects' absorption, below the Tauc gap or under 0.25 eV in r²SCAN. A nearly gapless cell's index can be a fifth from the others'.", "check_against_measurements": {"summary": "Against measurements on chalcogenide films and glasses, this method's mean error, and its root-mean-square error in a change, were: density 3% low and 4% (32 cases, and 1 with no value); Young's modulus 14% low and 20% (32 cases); index 7% high and 11% (18 cases); dielectric constant κ 4% high and 24% (8 cases, and 2 with no value); Tauc gap 22% low and 29% (27 cases). Over amorphous materials of all sorts, they were 1% high and 2% for 50 bond lengths, and 1% high and 13% for 53 coordination numbers. Between like materials the Tauc gap did no better than predicting no change. There were too few cases to judge dielectric constant κ. No formation energy or thermal conductivity was compared.", "properties": {"density": {"bar": "met", "least_change_taken_as_resolved": "10%"}, "Young's modulus": {"bar": "missed, with an error in a change of 20%, against a bar of 13% and 44% for predicting no change", "least_change_taken_as_resolved": "22%"}, "refractive index": {"bar": "missed, with an error in a change of 11%, against a bar of 3.5% and 22% for predicting no change", "least_change_taken_as_resolved": "13%"}, "mean bond length": {"bar": "missed, with an error in a change of 2.7% among films, against a bar of 2% and 22% for predicting no change", "least_change_taken_as_resolved": "4%"}, "mean coordination number": {"bar": "missed, with an error in a change of 13% (15% among films), against a bar of 10% and 69% for predicting no change", "least_change_taken_as_resolved": "17%"}}, "failed": {"Tauc gap, between like materials": "an error in a change of 29%, against a bar of 9% and 24% for predicting no change"}}, "atoms_in_the_cell": {"As": 18, "Ge": 27, "Te": 55}, "density_g_per_cm3": 5.284, "youngs_modulus_gpa": 20.437, "mean_coordination": 2.76, "mean_bond_length_angstrom": 2.642, "formation_energy_ev_per_atom": 0.065, "bulk_modulus_gpa": 15.71, "shear_modulus_gpa": 7.963, "failures": [], "structure_from_the_learned_potential": {"cubic_cell_side_angstrom": 14.648, "positions_angstrom": {"As": [[2.356, 9.549, 3.945], [10.386, 4.457, 10.337], [11.839, 10.869, 11.444], [5.319, 6.206, 2.204], [9.366, 2.586, 9.02], [4.757, 8.558, 1.543], [2.776, 7.427, 0.566], [9.123, 6.062, 9.01], [0.06, 12.041, 8.523], [9.69, 14.094, 11.753], [0.357, 9.71, 5.382], [6.01, 4.241, 6.378], [12.59, 0.039, 6.192], [7.919, 7.425, 0.07], [4.624, 1.032, 14.455], [6.158, 5.543, 14.603], [13.146, 14.406, 3.787], [10.554, 13.648, 9.481]], "Ge": [[5.994, 8.82, 14.046], [11.693, 12.396, 6.06], [11.203, 6.662, 7.892], [1.369, 7.838, 2.561], [9.689, 12.684, 3.486], [0.131, 13.662, 6.644], [12.291, 6.737, 1.474], [5.19, 12.982, 8.45], [5.143, 10.68, 11.248], [1.65, 10.611, 7.313], [7.739, 7.714, 5.604], [2.497, 4.128, 10.486], [5.133, 0.812, 2.213], [12.859, 1.486, 0.366], [0.938, 2.986, 13.433], [7.396, 3.553, 0.821], [3.62, 1.691, 5.514], [13.588, 4.994, 10.519], [2.639, 6.673, 7.312], [5.062, 9.532, 7.006], [1.389, 9.294, 14.352], [9.173, 6.86, 12.708], [14.042, 12.534, 0.43], [12.371, 9.531, 13.5], [0.925, 11.892, 11.862], [0.402, 1.463, 9.408], [13.103, 3.141, 2.198]], "Te": [[3.565, 4.28, 5.354], [7.664, 6.084, 3.529], [5.571, 2.884, 8.608], [0.375, 5.809, 3.816], [10.256, 0.61, 3.16], [0.741, 12.761, 4.297], [11.788, 6.875, 13.303], [1.129, 5.559, 12.177], [3.849, 7.77, 5.126], [0.352, 9.198, 11.969], [10.274, 8.407, 6.191], [0.713, 4.052, 8.519], [2.671, 8.891, 8.932], [2.154, 0.465, 7.524], [6.684, 10.77, 9.141], [2.746, 0.958, 3.21], [6.008, 0.939, 6.111], [4.437, 8.27, 12.002], [9.088, 12.26, 6.004], [12.973, 13.021, 12.505], [6.727, 2.687, 3.181], [2.059, 11.826, 14.432], [3.743, 11.885, 6.324], [8.452, 4.401, 12.106], [13.063, 7.508, 9.53], [0.552, 0.344, 0.465], [6.155, 6.727, 7.523], [7.334, 0.303, 10.952], [3.678, 3.429, 14.561], [12.102, 11.626, 3.56], [3.514, 12.587, 10.625], [14.008, 9.12, 1.384], [6.79, 9.956, 4.822], [7.918, 12.119, 1.626], [9.601, 3.438, 6.504], [12.575, 10.647, 7.76], [0.128, 7.191, 6.356], [10.933, 4.417, 2.97], [2.405, 1.628, 11.246], [10.966, 14.354, 0.596], [11.618, 1.388, 9.472], [8.972, 8.214, 10.514], [9.345, 11.463, 12.063], [6.175, 11.401, 13.573], [9.922, 4.017, 0.348], [0.007, 4.775, 0.947], [5.666, 13.026, 2.988], [7.191, 1.37, 14.033], [10.044, 10.134, 0.272], [4.878, 5.049, 10.338], [10.477, 8.535, 2.496], [8.227, 14.195, 8.33], [12.815, 2.629, 12.725], [14.239, 2.285, 4.335], [12.128, 4.545, 6.637]]}}, "structure_relaxed_by_dft": {"cubic_cell_side_angstrom": 14.806, "positions_angstrom": {"As": [[2.381, 9.676, 4.009], [10.508, 4.37, 10.558], [11.669, 11.046, 11.59], [5.356, 6.263, 2.211], [9.431, 2.426, 9.35], [4.763, 8.582, 1.541], [2.76, 7.479, 0.594], [9.178, 5.853, 9.09], [0.253, 12.351, 8.598], [9.293, 13.9, 11.809], [0.384, 9.901, 5.46], [6.12, 4.352, 6.349], [12.905, 0.11, 6.281], [8.132, 7.805, 14.685], [5.028, 1.218, 14.588], [6.104, 5.408, 14.799], [13.416, 14.63, 3.863], [10.304, 13.449, 9.586]], "Ge": [[5.965, 8.957, 14.202], [11.958, 12.633, 6.192], [11.255, 6.484, 7.934], [1.369, 7.951, 2.607], [9.833, 12.82, 3.652], [0.316, 13.89, 6.648], [12.298, 6.57, 1.163], [5.187, 13.189, 8.807], [5.036, 10.791, 11.452], [1.74, 10.788, 7.395], [7.939, 7.92, 5.52], [2.596, 4.207, 10.537], [5.41, 1.045, 2.224], [12.99, 1.496, 0.376], [0.803, 3.194, 13.56], [7.636, 3.644, 0.902], [3.718, 1.795, 5.449], [13.788, 4.948, 10.412], [2.635, 6.77, 7.427], [5.138, 9.705, 7.215], [1.241, 9.303, 14.538], [9.352, 7.076, 12.658], [13.942, 12.656, 0.551], [12.488, 9.68, 13.566], [0.741, 12.154, 12.246], [0.545, 1.54, 9.352], [13.274, 3.158, 2.205]], "Te": [[3.63, 4.397, 5.359], [7.936, 6.921, 3.034], [5.69, 3.003, 8.576], [0.435, 5.906, 3.916], [10.352, 0.605, 3.339], [0.811, 12.926, 4.292], [11.973, 7.039, 13.12], [1.081, 5.614, 12.19], [3.918, 7.949, 5.26], [0.174, 9.422, 12.122], [10.513, 8.354, 6.256], [0.903, 4.129, 8.48], [2.587, 8.963, 9.041], [2.371, 0.524, 7.518], [6.688, 11.024, 9.451], [2.95, 1.072, 3.088], [6.117, 1.077, 6.092], [4.514, 8.304, 12.113], [9.342, 12.167, 6.196], [12.848, 13.189, 12.744], [6.976, 2.884, 3.279], [1.824, 11.865, 0.008], [3.864, 12.04, 6.441], [8.591, 4.579, 12.375], [13.135, 7.422, 9.49], [0.454, 0.206, 0.491], [6.413, 6.838, 7.435], [7.005, 0.002, 10.881], [4.103, 3.678, 14.401], [12.249, 11.752, 3.693], [3.266, 12.525, 10.719], [14.014, 8.975, 1.406], [6.871, 10.274, 5.122], [8.047, 12.247, 1.794], [9.72, 3.131, 6.787], [12.912, 10.979, 7.955], [0.157, 7.34, 6.368], [11.138, 4.35, 3.205], [2.449, 1.712, 11.279], [10.997, 14.626, 0.681], [11.553, 0.964, 9.757], [9.052, 8.204, 10.352], [9.19, 11.264, 12.432], [5.946, 11.555, 13.804], [10.151, 4.331, 0.535], [0.004, 4.871, 0.951], [5.826, 13.387, 2.987], [7.555, 1.531, 14.164], [9.931, 9.721, 0.454], [4.966, 5.194, 10.283], [10.773, 8.366, 2.782], [8.097, 14.176, 8.261], [13.0, 2.702, 12.878], [14.546, 2.278, 4.274], [12.207, 4.3, 6.78]]}}, "run_times": ["melt and quench on a learned NEP in LAMMPS, and an anneal on PET-MAD-S 1.6, 6 runs (100 atoms): 991 to 1,114 s each on 4 vCPUs (AMD EPYC).", "r²SCAN+rVV10 relaxation in VASP, 6 runs (100 atoms): 728 to 2,196 s each on 16 vCPUs (AMD EPYC, Intel Xeon).", "r²SCAN response to a field in VASP, 4 runs (100 atoms): 2,799 to 6,384 s each on 16 vCPUs (AMD EPYC, Intel Xeon).", "r²SCAN+rVV10 force constants in VASP, 3 runs (100 atoms): 540 to 1,611 s each on 16 vCPUs (AMD EPYC).", "r²SCAN+rVV10 elastic constants in VASP, 6 runs (100 atoms): 863 to 1,674 s each on 16 vCPUs (AMD EPYC, Intel Xeon).", "HSE06 levels in VASP, 4 runs (100 atoms): 232 to 307 s each on 16 vCPUs (AMD EPYC).", "r²SCAN optical spectrum in VASP, 4 runs (100 atoms): 390 to 1,076 s each on 16 vCPUs (AMD EPYC, Intel Xeon)."]}